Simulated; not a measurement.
{"formula": "MgCdSe2", "space_group": "P-4m2", "property": "quasiparticle band gap", "method": {"name": "G₀W₀ from r²SCAN, without phonons or spin–orbit coupling, but for the values that name the coupling", "program": "dft", "known_error": "In our tests on 44 semiconductors without heavy atoms, none an oxide, G₀W₀ from r²SCAN missed the measured band gap by 0.15 eV on average, and was more often too wide."}, "notes": ["For the gap with spin–orbit coupling, each band edge is moved as the coupling moves it in r²SCAN.", "Excitons absorb light below this gap: by some tens of meV in a covalent semiconductor, by up to several tenths of an eV in an oxide, and by 1 to 4 eV where molecular ions or separate groups, such as NO₂⁻ or VO₄³⁻, hold them.", "The DFT code gives the quasiparticle levels, and our own scripts extrapolate them in plane waves and k-points and interpolate them onto a denser mesh of k-points."], "values": {"band_gap_eV": 3.08, "gap_type": "direct", "valence_top_at": "Γ", "conduction_bottom_at": "Γ", "least_direct_gap_eV": 3.08, "numerical_error_eV": 0.07, "quasiparticle_weight_at_valence_top": 0.78, "quasiparticle_weight_at_conduction_bottom": 0.81, "gap_between_the_same_states_in_r²SCAN_eV": 2.09, "gap_between_the_same_states_with_bare_exchange_eV": 8.0, "band_gap_with_spin_orbit_eV": 2.96, "least_direct_gap_with_spin_orbit_eV": 2.96}, "structure": {"cell": {"a": 4.263, "c": 5.982}, "sites": [["Mg", "1a", 0, 0, 0], ["Cd", "1c", 0.5, 0.5, 0.5], ["Se", "2g", 0, 0.5, 0.2389]], "relaxed_in": "r²SCAN+rVV10", "starting_structure": "a calculated one, made by putting other elements into a structure from the Materials Project or the Crystallography Open Database and relaxing it with the learned potential PET-OMat"}, "ground_state": {"method": "r²SCAN+rVV10", "program": "dft", "energy_above_hull_meV_per_atom": 14, "band_gap_eV": 2.04, "magnetic_order": "none"}, "notes_on_the_results": {"notes": ["G₀W₀ starts from r²SCAN without rVV10, whose gap on this structure is 2.09 eV.", "On 64 k-points, with the screening and the empty bands cut off at 100 eV, G₀W₀'s gap is an unconverged 2.87 eV. Extrapolating the mesh, from 32 and 64 points, changes that by +0.06 eV. Extrapolating the basis, by runs with harder PAW files and cutoffs of up to 400 eV on a coarser mesh, and by a remainder that is fitted to higher cutoffs in small cells, changes it by +0.15 eV. The numerical error is about ±0.07 eV, mostly from the basis."]}, "run_times": {"this_property": ["G₀W₀@r²SCAN quasiparticle energies with their ground state, 5 runs (4 atoms): from 5 s (4 k-points, 278 bands, 100 eV screening cutoff) to 21 s (64 k-points, 278 bands, 100 eV screening cutoff) on 4 vCPUs (AMD EPYC), summing to 59 s.", "G₀W₀@r²SCAN quasiparticle energies with their ground state (4 atoms, 4 k-points, 2,005 bands, 400 eV screening cutoff): 24 s on 16 vCPUs (Intel Xeon).", "r²SCAN+rVV10 single point with band energies (4 atoms, 96 k-points, bands at 11 k-points): 5 s on 4 vCPUs (Intel Xeon 6975P-C).", "r²SCAN single point, 2 runs (4 atoms): 6 s (96 k-points) and 6 s (360 k-points) on 4 vCPUs.", "r²SCAN single point with band energies, 2 runs (4 atoms, 96 k-points): 7 s (bands at 78 k-points) and 9 s (bands at 3 k-points) on 4 vCPUs (Intel Xeon).", "r²SCAN+SOC single point with band energies (4 atoms, 96 k-points, with a search for the band edges over many further k-points): 9 s on 16 vCPUs (AMD EPYC).", "Together these used 15 vCPU-minutes."]}}